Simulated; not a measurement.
{"material": "amorphous SiO₂/largely crystalline HfO₂ with an oxide layer of 75% Nb and 25% B", "family": "dipole layers between amorphous silica and largely crystalline hafnia", "design": {"dopant": "Nb", "codopant": "B", "share": 25}, "added_cations_1e14_per_cm2": {"B": 1.81, "Nb": 5.44}, "method": "Learned potentials made this structure. NEP89 quenched the two films, and PET-MAD relaxed them, and then, with every mass set to 25 u, melted the middle of the stack at 5000 K, held it at 3200 K for 4.5 ps, cooled it to 1400 K in 9 ps and then to 100 K, and relaxed it. r²SCAN at 500 eV (PAW, Γ point, dipole correction) then relaxed it for up to 12 steps, towards 0.12 eV/Å. Atoms tagged 0 stayed where the potentials put them, and those tagged 2 moved as one body. The undoped stacks' and crystalline oxides' values were calculated beforehand in the DFT code, with the same PAW files. A threshold shift is the vacuum step of a blank, which is the same stack with a layer of HfO₂, less this stack's.", "check_against_measurements": "This method missed its check: for six elements, differences between mean shifts were 0.32 V off, where 0.25 was allowed and predicting no change gives 0.44. That supports a large change's direction, and not its size. The other quantities are unchecked. No measured shift was compared for B. No measured shift was compared for Nb.", "limits": "There is no silicon channel, gate metal or fixed charge, and the layer was put at the interface by hand. The potentials have no explicit long-range electrostatics. PET-MAD's energies favour large dipoles more than r²SCAN's do, so it probably exaggerates differences between layers. The slab's free faces can set its gap. The melt's height is fixed by an assumed volume for each oxide, which the added thickness mostly repeats.", "note": "This is one small glass. Its step scatters from glass to glass by 0.6 to 1.2 V, depending on the layer, so only the mean of many is a prediction. A state's shares are as the DFT code divides it among the atoms, and another division would give other shares.", "zero_of_the_shifts": "The blank only adds HfO₂ to HfO₂, which should shift nothing, yet its vacuum step lies 0.26 ± 0.05 V from that of the stack with no layer, for an unknown cause. So the zero of these shifts is unsure by about that much, and those from the blank were mostly more negative than the measured ones. This layer's mean shift is negative from the blank and positive from the stack with no layer, so the calculation doesn't show which way it moves a threshold.", "threshold_shift_of_all_cells_V": {"mean": -0.247, "standard_error": 0.063, "cells": 122, "mean_from_the_stack_with_no_layer": 0.011}, "r2SCAN": {"vacuum_step_hafnia_less_silica_eV": -1.692, "slab_gap_eV": 3.525, "highest_filled_state_shares": {"O": 0.95, "Si": 0.0, "Hf": 0.05, "Nb": 0.0, "B": 0.0}, "lowest_empty_state_shares": {"O": 0.3, "Si": 0.01, "Hf": 0.03, "Nb": 0.65, "B": 0.0}, "threshold_shift_V": 0.1, "largest_force_left_eV_per_angstrom": 0.118, "dopants": {"B": {"effective_coordination_number": 2.99, "oxygen_bond_angstrom": 1.374, "share_of_its_oxygens_on_Si": 0.0, "share_of_its_oxygens_on_Hf": 0.67}, "Nb": {"effective_coordination_number": 4.85, "oxygen_bond_angstrom": 1.927, "share_of_its_oxygens_on_Si": 0.17, "share_of_its_oxygens_on_Hf": 0.54}}, "Si_O_Si_bridges": 46, "oxygens_on_one_Si": 4, "O_O_bonds": 0}, "structure_from_the_learned_potentials": {"cell_angstrom": [10.5, 10.5, 29.0], "elements": "O O O Si O Si O Si O O O Si Si O Si O Si O O Si O O O Si Si O O O Si Si O Si O Si O Si O Si O Si O O Si O Si O O O O Si O O O O O O O O O O Si O Si O Si O O O O O Si O O O O O Hf O Hf Hf Hf Hf O O O O Hf O O Hf O O Hf O O Hf O O Hf O O O Hf O O O O Hf O Hf Hf O O O Hf O Hf O Hf O Hf O O Hf O O O O O O O O O O Hf Hf O Hf O Hf O O Hf O O O Nb O O Nb O O O O O O Nb B O B O O O Nb O O O O Nb Nb", "tags": "00010110010111000001011011011100011010101001101101001010110000110101000111112111221121212222221222112111212122122211121211122221211211212212211211111111111111111111111111", "positions_angstrom": [[5.747, 2.725, 7.407], [1.735, 3.892, 5.438], [0.318, 4.396, 7.584], [6.35, 2.999, 8.841], [6.294, 5.914, 7.267], [4.976, 3.674, 11.247], [1.666, 4.08, 9.944], [0.259, 4.372, 5.957], [9.318, 0.576, 5.176], [0.799, 2.123, 11.402], [5.131, 6.697, 5.171], [9.625, 9.621, 10.527], [0.604, 5.002, 9.116], [4.285, 9.98, 15.237], [8.843, 1.992, 5.837], [10.344, 5.91, 5.554], [7.461, 5.685, 8.369], [9.013, 8.357, 5.816], [1.593, 8.544, 7.54], [6.656, 9.062, 10.765], [6.5, 4.325, 5.216], [5.593, 8.995, 9.557], [10.193, 1.38, 13.645], [5.953, 2.95, 5.818], [1.501, 8.036, 9.074], [6.336, 7.783, 11.742], [3.918, 0.04, 8.403], [9.857, 5.183, 10.206], [9.429, 5.242, 11.806], [4.206, 8.951, 8.761], [9.634, 3.344, 5.347], [9.035, 6.769, 6.018], [1.346, 0.962, 8.209], [1.932, 3.294, 11.342], [6.049, 2.642, 11.916], [6.416, 5.857, 5.637], [0.325, 8.667, 9.986], [2.049, 9.017, 6.058], [6.896, 1.697, 9.62], [10.226, 0.905, 8.24], [6.94, 6.39, 9.707], [4.352, 7.884, 7.51], [3.193, 3.701, 6.166], [1.284, 6.447, 8.957], [6.567, 6.236, 11.284], [0.735, 9.336, 5.2], [2.967, 8.409, 9.684], [5.313, 5.238, 11.628], [9.304, 1.963, 7.406], [6.997, 1.501, 11.242], [8.743, 6.346, 7.591], [9.842, 10.011, 7.513], [2.776, 2.392, 15.162], [4.4, 3.028, 5.253], [8.168, 8.992, 10.161], [3.531, 5.275, 6.647], [5.137, 3.668, 9.644], [3.52, 2.994, 11.455], [7.236, 1.981, 5.501], [2.794, 10.474, 6.165], [9.833, 9.723, 5.913], [7.792, 6.409, 5.063], [9.926, 2.246, 12.314], [8.511, 1.724, 11.714], [3.943, 6.858, 6.273], [9.784, 0.571, 9.766], [7.516, 4.09, 8.686], [9.614, 9.726, 12.164], [2.828, 7.73, 5.46], [3.059, 2.506, 7.288], [2.815, 0.906, 7.518], [6.525, 10.479, 11.575], [0.622, 3.189, 18.073], [9.922, 10.472, 15.95], [7.55, 7.865, 18.044], [2.313, 2.938, 20.185], [0.488, 5.615, 23.507], [3.822, 5.093, 19.318], [7.66, 7.474, 15.943], [0.49, 2.003, 19.781], [2.239, 8.279, 22.402], [7.487, 5.616, 23.507], [8.185, 8.698, 14.537], [1.247, 5.76, 17.922], [7.488, 6.868, 21.923], [5.473, 2.772, 20.293], [9.237, 8.279, 22.405], [7.553, 0.324, 17.812], [7.485, 4.144, 22.119], [5.734, 3.028, 22.409], [0.486, 9.394, 22.119], [9.236, 4.468, 23.934], [7.488, 0.363, 23.513], [7.485, 1.617, 21.931], [9.318, 8.19, 20.319], [0.487, 0.362, 23.513], [5.742, 9.716, 23.934], [2.237, 4.466, 23.936], [2.483, 4.079, 18.247], [3.15, 4.804, 16.4], [7.49, 9.397, 22.116], [6.001, 0.32, 19.964], [8.011, 6.725, 19.62], [5.784, 1.987, 16.073], [5.732, 1.66, 23.885], [5.89, 8.717, 16.433], [2.235, 6.908, 23.874], [9.901, 4.654, 17.022], [5.737, 6.911, 23.877], [3.986, 5.615, 23.505], [3.914, 1.104, 16.314], [3.984, 4.142, 22.117], [9.235, 9.714, 23.937], [9.238, 1.658, 23.885], [4.029, 1.296, 19.757], [0.289, 8.809, 17.988], [6.107, 9.448, 18.416], [2.234, 1.656, 23.888], [0.499, 9.333, 19.837], [5.734, 4.47, 23.931], [5.742, 4.114, 18.763], [8.992, 5.433, 18.579], [4.395, 0.015, 18.073], [2.235, 3.025, 22.412], [0.487, 6.867, 21.922], [3.987, 6.868, 21.921], [2.239, 9.713, 23.932], [10.206, 6.328, 12.757], [9.239, 6.909, 23.879], [9.646, 0.428, 19.631], [2.213, 8.179, 20.313], [0.487, 1.615, 21.93], [3.89, 2.546, 18.068], [5.493, 8.164, 19.938], [9.235, 3.027, 22.411], [3.832, 7.054, 19.782], [3.984, 1.616, 21.93], [5.74, 8.279, 22.402], [6.41, 5.57, 19.799], [3.989, 0.363, 23.512], [3.992, 9.395, 22.118], [9.206, 2.837, 20.326], [7.733, 1.45, 19.747], [0.487, 4.142, 22.12], [7.872, 5.594, 11.963], [9.381, 6.389, 15.897], [0.883, 9.401, 16.334], [6.536, 6.281, 14.886], [7.226, 2.779, 18.347], [9.342, 10.148, 14.05], [0.684, 4.734, 15.303], [2.098, 0.183, 16.658], [0.39, 8.711, 14.442], [8.735, 3.18, 16.26], [3.085, 7.33, 17.948], [5.674, 5.155, 17.04], [2.419, 4.102, 14.562], [1.956, 6.825, 17.381], [1.489, 7.423, 16.225], [4.765, 8.779, 15.608], [7.854, 0.784, 14.746], [2.186, 6.261, 13.992], [4.203, 7.573, 15.276], [7.569, 1.689, 16.361], [9.658, 3.824, 12.525], [1.886, 0.42, 19.73], [4.282, 4.578, 14.145], [1.762, 4.024, 12.79], [0.538, 6.673, 14.441], [4.82, 5.769, 15.487]]}, "structure_after_r2SCAN": {"cell_angstrom": [10.5, 10.5, 29.0], "elements": "O O O Si O Si O Si O O O Si Si O Si O Si O O Si O O O Si Si O O O Si Si O Si O Si O Si O Si O Si O O Si O Si O O O O Si O O O O O O O O O O Si O Si O Si O O O O O Si O O O O O Hf O Hf Hf Hf Hf O O O O Hf O O Hf O O Hf O O Hf O O Hf O O O Hf O O O O Hf O Hf Hf O O O Hf O Hf O Hf O Hf O O Hf O O O O O O O O O O Hf Hf O Hf O Hf O O Hf O O O Nb O O Nb O O O O O O Nb B O B O O O Nb O O O O Nb Nb", "tags": "00010110010111000001011011011100011010101001101101001010110000110101000111112111221121212222221222112111212122122211121211122221211211212212211211111111111111111111111111", "positions_angstrom": [[5.747, 2.725, 7.407], [1.735, 3.892, 5.438], [0.318, 4.396, 7.584], [6.352, 2.999, 8.836], [6.294, 5.914, 7.267], [5.004, 3.703, 11.229], [1.781, 4.147, 9.844], [0.259, 4.372, 5.957], [9.318, 0.576, 5.176], [0.81, 2.296, 11.323], [5.131, 6.697, 5.171], [9.638, 9.654, 10.502], [0.638, 5.024, 9.083], [4.566, 10.426, 15.021], [8.843, 1.992, 5.837], [10.344, 5.91, 5.554], [7.461, 5.685, 8.369], [9.013, 8.357, 5.816], [1.593, 8.544, 7.54], [6.684, 9.1, 10.747], [6.5, 4.325, 5.216], [5.611, 9.04, 9.547], [10.324, 1.538, 13.574], [5.953, 2.95, 5.818], [1.518, 8.063, 9.077], [6.347, 7.826, 11.72], [3.918, 0.04, 8.403], [9.899, 5.162, 10.184], [9.464, 5.331, 11.769], [4.22, 8.957, 8.756], [9.634, 3.344, 5.347], [9.035, 6.769, 6.018], [1.346, 0.962, 8.209], [1.985, 3.423, 11.276], [6.072, 2.671, 11.904], [6.416, 5.857, 5.637], [0.358, 8.713, 9.996], [2.049, 9.017, 6.058], [6.92, 1.708, 9.615], [10.226, 0.905, 8.24], [6.962, 6.432, 9.685], [4.352, 7.884, 7.51], [3.193, 3.701, 6.166], [1.263, 6.488, 8.941], [6.592, 6.284, 11.258], [0.735, 9.336, 5.2], [2.989, 8.408, 9.686], [5.356, 5.267, 11.558], [9.304, 1.963, 7.406], [7.038, 1.543, 11.235], [8.743, 6.346, 7.591], [9.842, 10.011, 7.513], [2.886, 2.776, 15.015], [4.4, 3.028, 5.253], [8.194, 8.997, 10.144], [3.531, 5.275, 6.647], [5.126, 3.65, 9.628], [3.545, 3.044, 11.484], [7.236, 1.981, 5.501], [2.794, 10.474, 6.165], [9.833, 9.723, 5.913], [7.792, 6.409, 5.063], [9.968, 2.394, 12.263], [8.545, 1.835, 11.711], [3.943, 6.858, 6.273], [9.778, 0.609, 9.762], [7.516, 4.09, 8.686], [9.625, 9.844, 12.116], [2.828, 7.73, 5.46], [3.059, 2.506, 7.288], [2.815, 0.906, 7.518], [6.6, 10.512, 11.575], [0.772, 3.57, 17.865], [10.034, 10.669, 15.835], [7.717, 8.297, 17.878], [2.474, 3.37, 19.969], [0.673, 6.063, 23.285], [3.968, 5.502, 19.116], [7.714, 7.705, 15.833], [0.654, 2.406, 19.576], [2.424, 8.727, 22.18], [7.672, 6.064, 23.285], [8.192, 8.978, 14.481], [1.391, 6.133, 17.769], [7.673, 7.316, 21.701], [5.665, 3.228, 20.072], [9.422, 8.727, 22.183], [7.692, 0.78, 17.61], [7.67, 4.592, 21.897], [5.919, 3.476, 22.187], [0.671, 9.842, 21.897], [9.42, 4.916, 23.712], [7.673, 0.811, 23.291], [7.67, 2.065, 21.709], [9.497, 8.621, 20.105], [0.672, 0.81, 23.291], [5.926, 10.164, 23.712], [2.422, 4.913, 23.715], [2.631, 4.474, 18.064], [3.301, 5.221, 16.217], [7.675, 9.844, 21.894], [6.164, 0.763, 19.755], [8.164, 7.166, 19.447], [5.893, 2.474, 15.857], [5.917, 2.108, 23.664], [5.972, 9.01, 16.294], [2.42, 7.356, 23.653], [10.041, 5.019, 16.862], [5.922, 7.358, 23.655], [4.171, 6.063, 23.283], [4.062, 1.492, 16.114], [4.168, 4.59, 21.895], [9.42, 10.162, 23.715], [9.423, 2.106, 23.664], [4.214, 1.732, 19.547], [0.555, 9.112, 17.813], [6.274, 9.881, 18.207], [2.419, 2.103, 23.666], [0.695, 9.741, 19.622], [5.919, 4.918, 23.709], [5.889, 4.597, 18.547], [9.08, 5.84, 18.383], [4.552, 0.439, 17.869], [2.42, 3.473, 22.19], [0.672, 7.315, 21.7], [4.172, 7.316, 21.7], [2.424, 10.161, 23.71], [10.249, 6.488, 12.619], [9.424, 7.356, 23.657], [9.821, 0.844, 19.402], [2.421, 8.61, 20.095], [0.672, 2.063, 21.708], [4.06, 2.968, 17.855], [5.664, 8.625, 19.733], [9.42, 3.475, 22.189], [4.032, 7.467, 19.566], [4.169, 2.064, 21.708], [5.925, 8.727, 22.181], [6.506, 6.058, 19.609], [4.174, 0.81, 23.29], [4.176, 9.843, 21.897], [9.377, 3.266, 20.101], [7.889, 1.91, 19.523], [0.672, 4.59, 21.898], [7.906, 5.66, 11.928], [9.487, 6.714, 15.707], [1.062, 9.68, 16.128], [6.616, 6.582, 14.639], [7.372, 3.241, 18.12], [9.39, 10.372, 13.968], [0.825, 5.085, 15.162], [2.274, 0.489, 16.38], [0.472, 8.978, 14.267], [8.872, 3.599, 16.039], [3.236, 7.701, 17.736], [5.828, 5.768, 16.888], [2.541, 4.464, 14.378], [2.104, 7.176, 17.191], [1.631, 7.714, 16.01], [4.926, 9.18, 15.386], [7.96, 1.111, 14.647], [2.265, 6.583, 13.77], [4.31, 8.023, 14.971], [7.665, 2.147, 16.165], [9.684, 3.95, 12.561], [2.07, 0.848, 19.513], [4.378, 4.956, 13.98], [1.798, 4.29, 12.636], [0.607, 6.967, 14.252], [4.891, 6.213, 15.286]]}, "run_times": ["melt and quench of 2 cells with the learned potential PET-MAD, 64 runs (170 atoms): 2,084 to 5,626 s each on 4 vCPUs (AMD EPYC, Intel Xeon).", "r²SCAN relaxation, 126 runs (170 atoms): 123 to 1,141 s each on 16 vCPUs (AMD EPYC, Intel Xeon).", "HSE06 single point, 4 runs (170 atoms): 560 to 1,243 s each on 16 vCPUs (Intel Xeon)."]}